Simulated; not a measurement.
{"formula": "La2Pd4GaSi3", "space_group": "P-4m2", "property": "relaxed structure and formation energy", "method": {"name": "r²SCAN", "program": "dft", "known_error": "On alloys and other crystals with few anions or none in our tests, it missed measured formation enthalpies by 0.05 eV per atom and volumes by 1.5% on average. Its competing phases and elements may have used any of our builds. Put on one zero, their energies agreed within 0.13 meV per atom in nine of ten, but about one magnetic run in fifty ended in another state."}, "notes": ["A learned potential took the relaxation's first steps, and DFT finished it. No distortion of lower symmetry was looked for, except any that an order of spins or orbitals brings, so the crystal may be unstable against one.", "The hull is built from a list of measured and predicted phases of these elements, in the same method. Most of those were relaxed by a learned potential and then loosely by DFT, which in a few left the potential's cell as it was.", "In our tests the cohesive energies of 22 transition metals missed by 0.4 eV per atom on average, and a compound carries its elements' errors in proportion.", "The states at the Fermi level are averaged over about 0.1 eV.", "A label such as Pd1 counts that element's sites, in the structure's order.", "Our list of phases has no other structure of this formula, so none was compared."], "values": {"formation_energy_eV_per_atom": -0.932, "energy_above_hull_meV_per_atom": 9, "cohesive_energy_eV_per_atom": 5.04, "band_gap_eV": 0.0, "states_at_fermi_level_per_eV_per_atom": 0.55, "unenhanced_sommerfeld_coefficient_mJ_per_K2_per_mol_of_atoms": 1.29, "density_g_per_cm3": 7.64, "volume_Å3_per_atom": 18.63, "magnetic_order": "none", "dimensions_of_bonding": 3, "is_polar": false, "nearest_neighbours_Å": {"Pd–Si": 2.46, "Pd–Ga": 2.52, "La–Pd": 3.27}, "neighbours": {"La": "8 Pd (4 at 3.27 and 4 at 3.32 Å), 2 Ga at 3.29 Å and 6 Si (2 at 3.29 and 4 at 3.30 Å) [1 more Si at 3.79 Å]", "Pd1 and Pd2": "4 Si at 2.49 Å, 4 Pd at 3.05 Å and 4 La at 3.32 Å", "Pd3": "3 Si (1 at 2.46 and 2 at 2.52 Å), 2 Ga at 2.52 Å and 4 La at 3.27 Å", "Ga": "4 Pd at 2.52 Å, 4 Si at 3.05 Å and 4 La at 3.29 Å", "Si1": "4 Pd at 2.52 Å, 4 Ga at 3.05 Å and 4 La at 3.29 Å", "Si2": "5 Pd (1 at 2.46 and 4 at 2.49 Å) and 4 La at 3.30 Å [1 more La at 3.79 Å]"}, "shortest_distances_of_other_pairs_Å": {"Si–Si": 3.95}, "lowest_mixture_of_other_formulas": [{"formula": "LaPd2Si2", "space_group": "I4/mmm", "share_of_atoms": 0.5, "formation_energy_eV_per_atom": -0.958, "structure_is_from": "the Materials Project"}, {"formula": "LaPd2GaSi", "space_group": "P4/nmm", "share_of_atoms": 0.5, "formation_energy_eV_per_atom": -0.926, "structure_is_from": "OQMD"}], "energy_above_that_mixture_meV_per_atom": 9}, "structure": {"cell": {"a": 4.308, "c": 10.036}, "sites": [["La", "2g", 0, 0.5, 0.2523], ["Pd", "1a", 0, 0, 0], ["Pd", "1b", 0.5, 0.5, 0], ["Pd", "2g", 0, 0.5, 0.6303], ["Ga", "1c", 0.5, 0.5, 0.5], ["Si", "1d", 0, 0, 0.5], ["Si", "2g", 0, 0.5, 0.875]], "relaxed_in": "r²SCAN", "before_relaxation": {"source": "a calculated one from the Alexandria database", "space_group": "P-4m2", "cell": {"a": 4.325, "c": 10.081}, "sites": [["La", "2g", 0, 0.5, 0.2529], ["Pd", "1a", 0, 0, 0], ["Pd", "1b", 0.5, 0.5, 0], ["Pd", "2g", 0, 0.5, 0.6319], ["Ga", "1c", 0.5, 0.5, 0.5], ["Si", "1d", 0, 0, 0.5], ["Si", "2g", 0, 0.5, 0.8752]]}}, "notes_on_the_results": {"notes": ["The formation energy is relative to double hcp La, fcc Pd (ferromagnetic in r²SCAN, unlike the real metal; the moments lower that metal by about 10 meV per Pd atom), α-Ga and diamond Si.", "No lower state came from starting with parallel or opposed spins."]}, "run_times": {"relaxation_and_ground_state": ["The learned potential PET-MAD, first guess at the structure, which DFT may not use (10 atoms): 11 s on 4 vCPUs (Intel Xeon).", "r²SCAN single point, 9 runs (10 atoms): from 13 s (196 k-points, light settings) to 31 s (486 k-points) on 4 vCPUs (AMD EPYC), summing to 3.0 min.", "r²SCAN single point, 3 runs (20 atoms, spin-polarised, light settings): from 18 s (98 k-points) to 35 s (128 k-points) on 16 vCPUs (AMD EPYC), summing to 76 s.", "r²SCAN relaxation (10 atoms, 196 k-points, 4 steps): 26 s on 4 vCPUs (AMD EPYC).", "r²SCAN single point with band energies (10 atoms, 256 k-points, bands at 126 k-points): 10 s on 16 vCPUs (AMD EPYC).", "Together these used 37 vCPU-minutes."]}}